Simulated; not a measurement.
{"formula": "Zr3TiSn", "space_group": "P2_1/c", "property": "Bader charges", "method": {"name": "r²SCAN, with Bader's analysis of the density", "program": "our DFT code", "known_error": "In our tests on over 100 crystals, our DFT code's and VASP's mean charges of an element differed by 0.01 e in the median, and by about 0.3 e at most, in perchlorates, where our DFT code's match a calculation with all the electrons."}, "notes": ["Sites are numbered by element in the order of the structure's list, and are given only where an element's atoms differ by 0.05 e or more.", "A Bader charge is not an oxidation state: in a salt it's usually smaller, and in an alloy it also counts how the atoms share the space.", "Our own script averages the atoms' charges, and gives any maximum of the density on a bond between two like atoms of a non-metal or metalloid to those atoms.", "Electrons between the atoms, as in an electride, count as an atom's unless the density has a maximum there.", "The values leave out spin–orbit coupling.", "The remaining notes are on the crystal's structure and ground state.", "r²SCAN can give a metal moments that are too large, or that the real one lacks, and can choose the wrong order."], "caution": "The crystal's structure or ground state is in some doubt; see the notes after the results.", "structure": {"cell": {"a": 7.552, "b": 6.087, "c": 10.393, "beta": 114.93}, "sites": [["Zr", "4e", 0.0089, 0.0917, 0.2602], ["Zr", "4e", 0.2062, 0.1181, 0.0421], ["Zr", "4e", 0.3973, 0.651, 0.8685], ["Ti", "4e", 0.1894, 0.6214, 0.0586], ["Sn", "4e", 0.3956, 0.1508, 0.8293]], "relaxed_in": "r²SCAN", "starting_structure": "a calculated one from the Alexandria database"}, "values": {"mean_charges_e": {"Zr": 0.44, "Ti": 0.28, "Sn": -1.6}, "charges_of_unlike_sites_e": {"Zr1": 0.26, "Zr2": 0.52, "Zr3": 0.54}, "mean_basin_volumes_Å3": {"Zr": 20.4, "Ti": 17.4, "Sn": 29.7}}, "ground_state": {"method": "r²SCAN", "program": "our DFT code", "energy_above_hull_meV_per_atom": 73, "magnetic_order": "antiferromagnetic"}, "notes_on_the_results": {"notes": ["The remaining notes are on the crystal's structure and ground state.", "In its magnetic order, a distortion shifts atoms by up to 0.01 Å, which is averaged out in the structure that is given."]}, "run_times": {"this_property": ["Our DFT code, r²SCAN single point with Bader charges (40 atoms, 128 k-points, spin-polarised): 14 min on 16 vCPUs (Intel Xeon)."]}}